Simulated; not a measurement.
{"formula": "C13H10F3N3O2", "space_group": "P-1", "property": "Bader charges", "method": {"name": "r²SCAN+rVV10, with Bader's analysis of the density", "program": "our DFT code", "known_error": "In our tests on over 100 crystals, our DFT code's and VASP's mean charges of an element differed by 0.01 e in the median, and by about 0.3 e at most, in perchlorates, where our DFT code's match a calculation with all the electrons."}, "notes": ["Sites are numbered by element in the order of the structure's list, and are given only where an element's atoms differ by 0.05 e or more.", "A Bader charge is not an oxidation state: in a salt it's usually smaller, and in an alloy it also counts how the atoms share the space.", "Our own script averages the atoms' charges, and gives any maximum of the density on a bond between two like atoms of a non-metal or metalloid to those atoms.", "The remaining notes are on the crystal's structure and ground state.", "In a crystal of molecules, the gap in r²SCAN+rVV10 was typically 35 to 45% narrower than by G₀W₀ in our tests."], "values": {"mean_charges_e": {"C": 0.38, "H": 0.26, "O": -1.25, "N": -0.99, "F": -0.68}, "charges_of_unlike_sites_e": {"C1": 0.56, "C2": -0.04, "C3": 0.56, "C4": 0.52, "C5": 0.05, "C6": -0.03, "C7": 0.56, "C8": -0.04, "C9": 0.04, "C10": 1.48, "C11": 0.07, "C12": 0.66, "C13": 0.55, "H1": 0.08, "H2": 0.09, "H3": 0.11, "H4": 0.63, "H5": 0.11, "H6": 0.13, "H7": 0.14, "H8": 0.1, "H9": 0.54, "H10": 0.62, "N1": -1.29, "N2": -0.9, "N3": -0.79}, "mean_basin_volumes_Å3": {"C": 9.3, "H": 4.7, "O": 17.3, "N": 13.7, "F": 15.6}}, "structure": {"cell": {"a": 4.948, "b": 6.144, "c": 20.158, "alpha": 84.24, "beta": 84.18, "gamma": 77.35}, "sites": [["C", "2i", 0.0237, 0.1575, 0.0708], ["C", "2i", 0.0845, 0.4476, 0.1352], ["C", "2i", 0.0907, 0.2593, 0.5903], ["C", "2i", 0.1151, 0.3202, 0.3694], ["C", "2i", 0.1191, 0.5504, 0.6592], ["C", "2i", 0.1384, 0.4142, 0.8956], ["C", "2i", 0.1457, 0.6075, 0.4361], ["C", "2i", 0.1675, 0.2277, 0.1175], ["C", "2i", 0.2216, 0.3354, 0.6373], ["C", "2i", 0.2217, 0.5454, 0.1839], ["C", "2i", 0.25, 0.3938, 0.4168], ["C", "2i", 0.2517, 0.6375, 0.7086], ["C", "2i", 0.2708, 0.501, 0.9409], ["H", "2i", 0.0888, -0.0118, 0.0553], ["H", "2i", 0.2085, 0.2414, 0.8842], ["H", "2i", 0.1827, 0.8135, 0.7181], ["H", "2i", 0.1898, 0.1207, 0.7895], ["H", "2i", 0.34, 0.1103, 0.1385], ["H", "2i", 0.4046, 0.2293, 0.6573], ["H", "2i", 0.4325, 0.2889, 0.4372], ["H", "2i", 0.4461, 0.3953, 0.9649], ["H", "2i", 0.4835, 0.2342, 0.2119], ["H", "2i", 0.51, 0.8378, 0.229], ["O", "2i", 0.1557, 0.7467, 0.1933], ["O", "2i", 0.3832, 0.0453, 0.7791], ["N", "2i", 0.1932, 0.7119, 0.958], ["N", "2i", 0.4239, 0.4046, 0.2173], ["N", "2i", 0.4505, 0.5061, 0.7387], ["F", "2i", 0.1901, 0.0561, 0.568], ["F", "2i", 0.2221, 0.1151, 0.3486], ["F", "2i", 0.2695, 0.6903, 0.4807]], "relaxed_in": "r²SCAN+rVV10", "starting_structure": "a measured one from the Crystallography Open Database"}, "ground_state": {"method": "r²SCAN+rVV10", "program": "our DFT code", "energy_above_hull_meV_per_atom": 330, "magnetic_order": "none"}, "notes_on_the_results": {"notes": ["The basins leave out 2% of the cell, where the density is under 0.001 electrons per bohr³.", "The remaining notes are on the crystal's structure and ground state.", "Its volume ends 9% smaller than in the measured structure from which it began. The calculation leaves out thermal and zero-point expansion."]}, "run_times": {"this_property": ["Our DFT code, r²SCAN+rVV10 single point with Bader charges (62 atoms, 70 k-points): 62 s on 16 vCPUs (Intel Xeon)."]}}